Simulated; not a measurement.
{"formula": "Sc2Ni2Au", "space_group": "P4/mbm", "property": "optical response and colour of a metal", "method": {"name": "r²SCAN", "program": "dft", "known_error": "In our tests on 21 metals, its reflectance near 633 nm missed the measured one by 4 percentage points in the median, but by 19 to 28 in copper, TiN and AuAl₂, and in an earlier test by 38 in VN."}, "notes": ["The spectrum is that of independent particles, without local fields or spin–orbit coupling. The free electrons' damping isn't calculated, but taken as 0.1 eV. The transitions between bands are smeared by 0.1 eV, and their lifetimes, which would smooth peaks and dips, are left out.", "A reflectance is a flat surface's at normal incidence, and the colour is that of its mirror reflection in daylight. They and ε are means over polarisations. The film is free-standing and has that mean ε, and the sunlight is AM1.5G. The sphere is far smaller than the wavelength, and a value for a range is a mean over photon energy.", "r²SCAN puts the filled d bands of Au too high, so any transitions from them begin too low, in a true metal by some tenths of an eV.", "The lowest plasmon is taken as the first energy at which ε₁ rises through zero with an ε₂ under 2, or under 5 if that zero is sharp. The strongest peak of energy loss can lie far higher. Over 8 eV ε₁ often grazes zero, so the plasmon can be many eV wide, and another zero could have counted. Its energy hasn't been tested against measurement."], "values": {"unscreened_plasma_energy_of_free_electrons_eV": 4.11, "least_unscreened_plasma_energy_over_polarisations_eV": 4.01, "polarisation_of_plasmon_and_onset": "none, as they are those of the mean ε", "lowest_plasmon_eV": 12.26, "interband_onset_eV": null, "reflectance_percent": {"450 nm": 50, "550 nm": 53, "633 nm": 56, "650 nm": 56}, "permittivity_at_633_nm": {"ε1": -2.3, "ε2": 18}, "interband_ε2": {"0.5 eV": 69, "0.75 eV": 45, "1 eV": 30, "1.25 eV": 29, "1.5 eV": 22, "2 eV": 18, "3 eV": 14, "5 eV": 7.2}, "plasmonic_quality_−ε1/ε2_at_633_nm": 0.13, "colour_CIELAB": {"L*": 78, "a*": 1, "b*": 2, "C*": 2}, "sunlight_absorbed_by_an_opaque_piece_percent": 39, "daylight_through_a_10_nm_film_percent": 26, "width_of_hyperbolic_range_eV": 0.0, "absorption_of_a_small_sphere_in_water_um2_per_um3": {"400 to 700 nm": 17, "700 to 1350 nm": 5.6}, "mean_interband_ε2_from_800_to_2500_nm": 37}, "structure": {"cell": {"a": 6.912, "c": 3.344}, "sites": [["Sc", "4g", 0.1747, 0.6747, 0], ["Ni", "4h", 0.3767, 0.8767, 0.5], ["Au", "2b", 0, 0, 0.5]], "relaxed_in": "r²SCAN", "starting_structure": "a calculated one from the Alexandria database"}, "ground_state": {"method": "r²SCAN", "program": "dft", "energy_above_hull_meV_per_atom": 53, "magnetic_order": "none"}, "notes_on_the_results": {"notes": ["The free electrons' plasma energy is 4.11 eV (4.0 across c and 4.3 along c). With the transitions between bands, the lowest plasmon lies at 12.26 eV, where the mean ε₁ rises through zero and ε₂, with the free electrons' part, is 1.1.", "The mean ε₂ of the transitions between bands is already over 1 at 0.3 eV, the lowest energy that is looked at, so no onset is given. A clear window, in which it stays under 1 just above the plasmon, is looked for only where the plasmon lies under 5 eV.", "At 633 nm, depending on the polarisation, it reflects 55% across c and 57% along c, a contrast of 2 points.", "The absorption of a small sphere of it in water has no strong, clear peak between 0.5 and 5 eV, but rises to 70 μm² per μm³ by 5 eV. The sphere's plasmon needs ε₁ near −3.5 and a small ε₂.", "From 2.18 eV to 2.91 eV, ε₁ is negative for one polarisation and positive for another, and that is the widest of several such stretches. But to count as hyperbolic it has to be larger in size than ε₂ in both, and no such range is 0.05 eV wide. Within that stretch it comes nearest at 2.52 eV, where ε is −4.1 + 14i across c and 3.4 + 15i along c."]}, "run_times": {"this_property": ["r²SCAN single point with independent-particle optics (10 atoms, 400 k-points, 200-point k-mesh for the optics, 169 bands, k·p interpolation between the k-points): 1.8 min on 4 vCPUs (AMD EPYC)."]}}